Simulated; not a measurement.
{"formula": "NbIrGa", "space_group": "P-62m", "property": "Bader charges", "method": {"name": "r²SCAN, with Bader's analysis of the density", "program": "our DFT code", "known_error": "In our tests on over 100 crystals, our DFT code's and VASP's mean charges of an element differed by 0.01 e in the median, and by about 0.3 e at most, in perchlorates, where our DFT code's match a calculation with all the electrons."}, "notes": ["Sites are numbered by element in the order of the structure's list, and are given only where an element's atoms differ by 0.05 e or more.", "A Bader charge is not an oxidation state: in a salt it's usually smaller, and in an alloy it also counts how the atoms share the space.", "Our own script averages the atoms' charges, and gives any maximum of the density on a bond between two like atoms of a non-metal or metalloid to those atoms.", "Electrons between the atoms, as in an electride, count as an atom's unless the density has a maximum there.", "The values leave out spin–orbit coupling."], "structure": {"cell": {"a": 7.431, "c": 2.911}, "sites": [["Nb", "3f", 0.3669, 0, 0], ["Ir", "1a", 0, 0, 0], ["Ir", "2d", "1/3", "2/3", 0.5], ["Ga", "3g", 0.7051, 0, 0.5]], "relaxed_in": "r²SCAN", "starting_structure": "a calculated one from the Open Quantum Materials Database"}, "values": {"mean_charges_e": {"Nb": 1.23, "Ir": -1.4, "Ga": 0.17}, "charges_of_unlike_sites_e": {"Ir1": -1.32, "Ir2": -1.43}, "mean_basin_volumes_Å3": {"Nb": 13.3, "Ir": 19.9, "Ga": 13.2}}, "ground_state": {"method": "r²SCAN", "program": "our DFT code", "energy_above_hull_meV_per_atom": 0, "magnetic_order": "none"}, "run_times": {"this_property": ["Our DFT code, r²SCAN single point with Bader charges (9 atoms, 833 k-points): 34 s on 4 vCPUs (AMD EPYC)."]}}